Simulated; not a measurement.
{"formula": "Rb2BiCu3F12", "space_group": "R-3m", "property": "band gap", "method": {"name": "HSE06, without phonons or spin–orbit coupling", "program": "dft", "known_error": "In our tests HSE06 and r²SCAN disagreed on which magnets are half-metals, as on Co₂MnSi and Co₂FeSi, and we have no test of one spin's gap against measurement."}, "notes": ["HSE06 exaggerates a metal's splitting of the spins, and can make a half-metal of one that really has no such gap, or no moments.", "The calculation keeps the crystal's symmetry, so it could miss a gap that needs orbitals or charges to order, or atoms to pair.", "The remaining notes are on the crystal's structure and ground state.", "Without a U, r²SCAN can turn an insulating oxide or halide with moments into a metal.", "r²SCAN can give a metal moments that are too large, or that the real one lacks, and can choose the wrong order."], "caution": "The crystal's structure or ground state is in some doubt; see the notes after the results.", "values": {"band_gap_eV": 0.0, "gap_of_one_spin_eV": 5.2}, "structure": {"cell": {"a": 7.523, "c": 16.429}, "sites": [["Rb", "6c", 0, 0, 0.3919], ["Bi", "3a", 0, 0, 0], ["Cu", "9d", 0.5, 0, 0.5], ["F", "18h", 0.1253, 0.8747, 0.1549], ["F", "18h", 0.1685, 0.8315, 0.949]], "relaxed_in": "r²SCAN", "starting_structure": "a calculated one from the Alexandria database"}, "ground_state": {"method": "r²SCAN", "program": "dft", "energy_above_hull_meV_per_atom": 38, "band_gap_eV": 0.0, "band_gap_with_spin_orbit_eV": 0.0, "magnetic_order": "ferromagnetic", "kind_of_order_is_decided_in_this_method": false}, "notes_on_the_results": {"notes": ["The bands touch, cross or nearly do, so any gap is under 0.05 eV.", "The band edges aren't followed once the gap has closed, so how far the bands overlap or have crossed is unknown.", "It is a half-metal in HSE06: the majority spin has a gap of 5.20 eV, with the Fermi level about 1.4 eV above the gap's lower edge.", "In r²SCAN it is a half-metal too.", "The remaining notes are on the crystal's structure and ground state.", "The magnetic order is undecided, since the lowest states are too close to rank with confidence."]}, "run_times": {"this_property": ["HSE06 single point with band energies (18 atoms, 4×4×4 k-mesh, bands at 1 k-point, spin-polarised): 1.7 min on 16 vCPUs (Intel Xeon).", "HSE06 single point with band energies (18 atoms, 4×4×4 k-mesh, bands at 1 k-point, spin-polarised): 2.1 min on 32 vCPUs (Intel Xeon).", "PBEsol+U single point, 2 runs (18 atoms, 16 k-points, spin-polarised): 11 s each on 4 vCPUs (Intel Xeon).", "PBEsol+U search for the lowest filling of the orbitals (18 atoms, 16 k-points, spin-polarised, light settings): 15 s on 4 vCPUs (Intel Xeon).", "Together these used 98 vCPU-minutes."]}}